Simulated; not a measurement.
{"formula": "LaAuSn", "space_group": "P6_3mc", "property": "plasma frequency and Fermi velocity", "method": {"name": "r²SCAN", "program": "The DFT code and BoltzTraP2 26.3.1", "known_error": "In our tests on 28 metals, its plasma frequencies missed the measured ones by 13% in the median and were mostly too high, most of all in the magnets Fe and FeSn, at 1.7 and 2.6 times the measured."}, "notes": ["BoltzTraP2 interpolated the bands from 675 irreducible k-points. The sums over the Fermi surface are at 300 K, without spin–orbit coupling. The plasma frequency is Drude's, unscreened. All electrons are taken to have one mean free path λ, which isn't calculated. Correlations that make electrons heavier are left out."], "caution": "Some of these results are doubtful; see the notes after them.", "values": {"plasma_frequency_eV": 0.88, "rms_fermi_velocity_1e5_m_per_s": 2.73, "resistivity_times_mean_free_path_1e-16_ohm_m2": 271, "lowest_plasma_frequency_eV": 0.57, "highest_plasma_frequency_eV": 1.0, "resistivity_times_mean_free_path_along_best_axis_1e-16_ohm_m2": 229, "resistivity_times_mean_free_path_along_worst_axis_1e-16_ohm_m2": 428}, "structure": {"cell": {"a": 4.759, "c": 8.074}, "sites": [["La", "2a", 0, 0, 0], ["Au", "2b", "1/3", "2/3", 0.2035], ["Sn", "2b", "1/3", "2/3", 0.7753]], "relaxed_in": "r²SCAN", "starting_structure": "a calculated one from the Materials Project"}, "ground_state": {"method": "r²SCAN", "program": "dft", "energy_above_hull_meV_per_atom": 0, "magnetic_order": "none"}, "notes_on_the_results": {"notes": ["The plasma frequency is 1.00 eV in the ab plane and 0.57 along c, with a root mean square of 0.88.", "The resistivity times λ is 229 × 10⁻¹⁶ Ω m² in the ab plane and 428 along c, with a harmonic mean of 271.", "In this method it has few carriers, whose number rests on a slight overlap of the bands, so these figures are only rough.", "The remaining notes are on the crystal's structure and ground state.", "The ground state's bands, in r²SCAN, touch or overlap only slightly, and that functional can close a real gap.", "Spin–orbit coupling takes the ground state's density of states at the Fermi level from 0.11 to 0.08 per eV per atom."]}, "run_times": {"this_property": ["r²SCAN single point with band energies, 2 runs (6 atoms, 320 k-points): 10 s (bands at 56 k-points) and 32 s (bands at 120 k-points) on 4 vCPUs.", "r²SCAN single point with band energies, 5 runs (6 atoms, 320 k-points): from 19 s (bands at 320 k-points) to 46 s (bands at 675 k-points) on 16 vCPUs, summing to 2.4 min.", "BoltzTraP2, band interpolation and Boltzmann transport, 4 runs (6 atoms, 5 bands): from 3 s (56 irreducible k-points) to 7 s (675 irreducible k-points) on 4 vCPUs (Intel Xeon), summing to 17 s.", "Together these used 42 vCPU-minutes."]}}